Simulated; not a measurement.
{"fragment": "Pt", "formula": "Pt", "covered_by": "Pt*, 20 in the cell, or 12.7 a nm²", "face": "PtSi(011)", "about": "Part of a network of reactions for the thermal atomic layer deposition of PtSi on itself. The slab was cut from the crystal at rev-vdW-DF2's lattice (a = 5.657, b = 3.626, c = 5.967 Å), and is 8.2 Å thick, with its lowest 50% of atoms held and Si outermost. In rev-vdW-DF2 it had the lowest surface energy of 37 endings of 9 low-index faces that aren't polar, each in its smallest cell, at chemical potentials midway between those of the film's equilibria with its two neighbouring solids. In rev-vdW-DF2's tests of this slab with Cl, CO and an adatom, a finer k-mesh than the energies' moved an energy of adsorption by up to 0.02 eV (1.4%), and more held layers by 0.11 eV (9.7%), where the percentages are of those energies' mean size.", "method": "Plane-wave PAW DFT in our DFT code. rev-vdW-DF2 made the structures and vibrations, from starts that learned potentials proposed, and r²SCAN+rVV10, optB88-vdW and RPBE are single points on those structures. optB88-vdW is close kin to rev-vdW-DF2, so their agreement shows little. RPBE has no dispersion, so it binds large fragments too weakly, to the slab and to each other. A star marks what is adsorbed. Energies are electronic, with no zero-point energy unless they say so. PET-MAD ran with D3 dispersion. The slab is Pt48Si48, with its lowest 48 atoms held, in a cell of 1.58 nm² by 25 Å, with a dipole correction. Its k-mesh is 2×2 shifted for structures and 2×2 shifted for energies, which are extrapolated from a Gaussian smearing of 0.2 eV. Each energy had a search for lower electronic states. rev-vdW-DF2's also tested for a magnet, and the other methods have spin only where it found one. In a bond or a structure the slab's atoms are marked (s) and the layer's (l), and z is from the slab's highest atom under the layer alone. Atoms count as bonded within 1.22 times the sum of their covalent radii plus 0.1 Å, and hollows of different stacking aren't told apart. Wavenumbers are with the slab held still, so by the reduced mass the stretch of a bond to one of its atoms is too low, by up to about half where that atom is much the lighter. The layer is held still too, so the stretch of a heavy atom's bond to one of its light atoms can be several times too low. The layer serves as the surface. Its atoms stay near their places in the lowest arrangement found in which all touch the slab, and none of the slab's moves by over about 1.8 Å. Each energy is taken against that layer alone. Whatever the equation names is added to the whole layer. Whether such a layer would form, or last at a process's temperature, isn't tested here.", "the_layer_alone_in_rev-vdW-DF2": {"copies_by_their_bonds": {"Pt to 1 Pt and 2 Si": 8, "Pt to 2 Pt and 2 Si": 4, "Pt to 1 Pt and 1 Si": 4, "Pt to 3 Pt and 2 Si": 4}, "contacts_of_bonding_length_between_copies": {"Pt–Pt": 40}, "it_rebuilds_the_face": "It moves atoms of the slab by up to about 1.8 Å."}, "known_errors": ["Against 9 binding energies of H, O and small molecules on Ru, Rh and Ir, derived from measurements, the mean absolute error was 0.33 eV (29% of the mean size) in rev-vdW-DF2, 0.49 (43%) in r²SCAN+rVV10, 0.33 (29%) in optB88-vdW and 0.29 (25%) in RPBE. In rev-vdW-DF2, all of them were too strong. RPBE's error is mostly that of NH₃ and two alkanes, which it binds too weakly or not at all. In rev-vdW-DF2, 7 differences between them of over 0.2 eV (0.61 on average) were 25% off, and 100% had the right sign. So rev-vdW-DF2 missed our pass mark (0.2 eV and 25%, with differences under 50% off and 85% right in sign). Trends between faces are barely tested. No measured case had a halogen, a precursor or a large ligand, or was on Mo or a compound.", "That check is of clean faces. Among spectators only two values were checked, water's binding among O on Ru and CO's barrier to burning among O on Rh (with 0.44 of a layer, against the measured 0.5), and the mean absolute error was 0.18 eV (20% of the mean size) in rev-vdW-DF2, 0.33 (37%) in r²SCAN+rVV10, 0.18 (21%) in optB88-vdW and 0.27 (30%) in RPBE. These are too few for a pass.", "A lower arrangement may exist. A fragment that is no step's reactant has seldom had such a start.", "Of 161 random states and tops on covered faces, a search twice as long from another seed found one lower by over 0.1 eV for 29 (18%), by 1.12 eV at most, and only a higher one for 25. It found one for 1 of the 2 that had none.", "In 14 random cases with no spin in the narrower cells, VASP's r²SCAN+rVV10 gave the saddles' heights over their two ends within 0.008 eV of this program's on average (1.0% of their mean size), and 0.04 eV at worst."], "search": "The learned potential PET-MAD relaxed 32 starts. Another learned potential relaxed the lowest again, with more starts. DFT relaxed 2 of the proposed structures.", "reaction": "Pt(solid) → Pt*", "its_energy_eV": {"covered": {"rev-vdW-DF2": 0.12, "r²SCAN+rVV10": 0.07, "optB88-vdW": 0.2, "RPBE": 0.11, "range": "0.13 eV, 104% of their mean size (0.13 eV without RPBE)", "signs": "agree"}, "clean": {"rev-vdW-DF2": 0.51, "r²SCAN+rVV10": 0.51, "optB88-vdW": 0.49, "RPBE": 0.42}}, "rise_from_the_clean_face_eV": {"rev-vdW-DF2": -0.38, "r²SCAN+rVV10": -0.44, "optB88-vdW": -0.29, "RPBE": -0.3, "range": "0.15 eV, 43% of their mean size (0.15 eV without RPBE)", "signs": "agree"}, "in_rev-vdW-DF2": {"bonded": "Pt to 4 Pt and 1 Si", "bonded_on_the_clean_face": "Pt to 4 Pt and 2 Si", "bonds_to_the_slab_Å": {"Pt1–Si(s)": [2.37], "Pt1–Pt(l)": [2.62, 2.63, 2.69, 2.7]}, "bader_charge_e": -0.39, "work_function_eV": {"the_layer_alone": 5.53, "with_it": 5.53}, "wavenumbers_cm-1": "95 117 127", "structure_Å": "Pt1 0.00 0.00 1.27; Si(s) -0.86 1.64 -0.19; Pt(l) -2.58 0.08 0.78; Pt(l) 1.51 2.02 0.36; Pt(l) 0.17 -2.50 0.49; Pt(l) 1.95 -0.70 -0.46"}, "doubts": ["Some of these results are doubtful; see the notes after them."], "notes_on_the_results": {"doubts": ["Pt* moves distant atoms of the slab or the layer by up to 1.06 Å, so its energy may include a change of the face itself.", "The layer itself may not last. In rev-vdW-DF2 a structure of it in which one of the slab's atoms left its site lay 0.66 eV lower, and was set aside."]}, "run_times": ["a search for a fragment's layers with the learned potential PET-MAD (128 atoms): 9,086 s on 16 vCPUs (AMD EPYC).", "anneals by molecular dynamics, and relaxations with a learned potential, and not DFT (116 atoms): 107 s on one shared H100.", "relaxations with a learned potential, and not DFT, 2 runs (116 to 117 atoms): 4 to 5 s each on one shared H100.", "rev-vdW-DF2 relaxation of a slab in our DFT code, 6 runs (116 to 117 atoms): 233 to 632 s each on 16 vCPUs (AMD EPYC, Intel Xeon).", "rev-vdW-DF2 single point on a slab in our DFT code, with a search for lower electronic states, 5 runs (116 to 117 atoms): 42 to 553 s each on 16 vCPUs (AMD EPYC).", "a search for a fragment's poses with the learned potential PET-MAD (117 atoms): 194 s on 16 vCPUs (Intel Xeon).", "r²SCAN+rVV10 single point on a slab in our DFT code, with a search for lower electronic states, 3 runs (116 to 117 atoms): 166 to 282 s each on 16 vCPUs (AMD EPYC).", "optB88-vdW single point on a slab in our DFT code, with a search for lower electronic states, 3 runs (116 to 117 atoms): 56 to 67 s each on 16 vCPUs (AMD EPYC).", "RPBE single point on a slab in our DFT code, with a search for lower electronic states, 3 runs (116 to 117 atoms): 35 to 73 s each on 16 vCPUs (AMD EPYC, Intel Xeon).", "rev-vdW-DF2 force constants of an adsorbate by finite differences in our DFT code (117 atoms): 167 s on 16 vCPUs (AMD EPYC)."]}